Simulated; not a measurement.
{"formula": "YInO3", "space_group": "Pnma", "property": "electric field gradients and quadrupole couplings", "method": {"name": "r²SCAN", "program": "dft", "known_error": "In our tests on 74 crystals, 83 quadrupole couplings of various elements lay typically 10% from the measured ones, and within 25% four times in five, though small ones can be far off."}, "notes": ["The gradients are for atoms at rest. Vzz is the tensor's principal value of largest size. A coupling is the size of eQVzz/h, for the isotope's tabulated quadrupole moment Q (Stone, IAEA, INDC(NDS)-0833, 2021). A site's number counts its element's sites in the structure's order.", "Spin–orbit coupling is left out, which can move the gradients at and beside In. In our tests it moved some heavy elements' by next to nothing, and Bi's in Bi₂Se₃ by over half.", "The remaining notes are on the crystal's structure and ground state.", "The gap in r²SCAN is typically 20 to 30% too narrow, by our tests."], "caution": "The crystal's structure or ground state is in some doubt; see the notes after the results.", "structure": {"cell": {"a": 5.809, "b": 8.117, "c": 5.483}, "sites": [["Y", "4c", 0.065, 0.25, 0.4771], ["In", "4a", 0, 0, 0], ["O", "4c", 0.4309, 0.25, 0.6429], ["O", "8d", 0.1913, 0.5744, 0.6872]], "relaxed_in": "r²SCAN", "starting_structure": "a calculated one from the Materials Cloud three-dimensional crystals database, as copied in the data set Massive Atomic Diversity"}, "values": {"sites": {"Y": {"Vzz_1e21_V_per_m2": -11.0, "asymmetry": 0.78}, "In": {"Vzz_1e21_V_per_m2": 5.46, "asymmetry": 0.62, "Vzz_axis": "at 82° to its shortest bond (to O)", "isotope": "115In", "quadrupole_coupling_size_MHz": 102, "highest_NQR_line_MHz": 16.4}, "O1": {"Vzz_1e21_V_per_m2": 4.81, "asymmetry": 0.27, "isotope": "17O", "quadrupole_coupling_size_MHz": 2.98, "highest_NQR_line_MHz": 0.881}, "O2": {"Vzz_1e21_V_per_m2": 4.95, "asymmetry": 0.31, "isotope": "17O", "quadrupole_coupling_size_MHz": 3.06, "highest_NQR_line_MHz": 0.903}}}, "ground_state": {"method": "r²SCAN", "program": "dft", "energy_above_hull_meV_per_atom": 44, "magnetic_order": "none"}, "notes_on_the_results": {"notes": ["By Löwdin's projections, In's p orbital along the axis of Vzz holds 0.41 electrons, and the two across it 0.43 each on average. These counts move charge from anions to cations, so they compare only between sites with like neighbours, and to about 0.03 electron. So small an imbalance says little about the gradient.", "The remaining notes are on the crystal's structure and ground state.", "Another structure of this formula, a measured one (COD 4031663) in space group P6_3cm, lies 40 meV per atom below the crystal."]}, "run_times": {"this_property": ["r²SCAN single point with electric field gradients (20 atoms, 150 k-points): 14 s on 4 vCPUs (AMD EPYC).", "r²SCAN single point (20 atoms, 150 k-points): 24 s on 4 vCPUs (AMD EPYC).", "Together these used 2.5 vCPU-minutes."]}}